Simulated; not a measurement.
{"formula": "LaO(NO3)", "space_group": "Pmmn", "property": "orbital make-up of the electronic states", "method": {"name": "r²SCAN, with Löwdin's projections of the states", "program": "our DFT code", "known_error": "In our tests on 61 crystals, our DFT code and VASP agreed within 0.05 eV on a centre and 1 point on a share nine times in ten, but another choice of orbitals often changes a share by 10 to 60% of itself, and typically moves a centre by 0.1 eV, or by 0.3 for an early metal's d and 0.7 for a metal's p."}, "notes": ["Our DFT code projects the states on free atoms' orbitals, made orthogonal by Löwdin's method, and our own script averages over energy, so counts and shares are approximate.", "A shell's centre is the mean energy of the middle 80% of its filled states, over all its element's atoms, and its marks are the means around their 10% and 90% points. Its count includes its share of the bonds, so a formally empty shell has one too.", "What a shell has below the lowest energy that is counted, as in the 2s bands of N, O and F, is left out, so its count can be short.", "Energies are from the valence-band top, and states are counted down to −12 eV. A shell may have gaps between its marks, so its centre is a mean and needn't be a level. Weight in a distant band can pull a mark far out, and the centre too.", "The shares of the highest filled and the lowest empty state are means over any states that are degenerate with them. Those within 0.3 eV can differ, since a flatter band nearby can outweigh that state.", "The rest of the states lies in shells that aren't named, such as most elements' outer s, or in no orbital, as between the atoms. Most metals' empty p shells aren't projected on, so their neighbours' counts and shares take in part of that weight.", "The d shell of La is wide enough to take in part of the neighbours' states, so its weight in the filled states can be too high.", "The f shell of La is empty in the free atom, so its count is mixed in from other states, and its weight in the filled states depends much on the projection.", "r²SCAN puts the empty f levels of La too low, so their share of the lowest empty states can be too high.", "The remaining notes are on the crystal's structure and ground state.", "The gap in r²SCAN is typically 20 to 30% too narrow, by our tests."], "caution": "The crystal's structure or ground state is in some doubt; see the notes after the results.", "structure": {"origin_choice": 2, "cell": {"a": 4.025, "b": 4.77, "c": 8.069}, "sites": [["La", "2a", 0.25, 0.25, 0.1307], ["N", "2a", 0.25, 0.25, 0.6308], ["O", "2a", 0.25, 0.25, 0.4794], ["O", "2b", 0.25, 0.75, 0.0272], ["O", "4e", 0.25, 0.024, 0.7115]], "relaxed_in": "r²SCAN", "starting_structure": "a calculated one from the Materials Project"}, "values": {"filled_shells": {"La 5d": {"electrons_per_atom": 1.1, "centre_eV": -2.2, "lower_mark_eV": -8.0, "upper_mark_eV": -0.7}, "La 4f": {"electrons_per_atom": 0.2, "centre_eV": -1.03, "lower_mark_eV": -4.1, "upper_mark_eV": -0.3}, "N 2p": {"electrons_per_atom": 1.8, "centre_eV": -8.36, "lower_mark_eV": -8.6, "upper_mark_eV": -7.8}, "O 2p": {"electrons_per_atom": 4.5, "centre_eV": -2.67, "lower_mark_eV": -8.4, "upper_mark_eV": -0.4}}, "shares_within_0.3_eV_of_the_valence_band_top_percent": {"O 2p": 94, "La 4f": 2, "La 5d": 2, "the rest": 2}, "shares_within_0.3_eV_of_the_conduction_band_bottom_percent": {"O 2p": 49, "N 2p": 38, "La 5d": 7, "La 4f": 4, "the rest": 3}, "shares_of_the_highest_filled_state_percent": {"O 2p": 96, "La 4f": 2, "the rest": 2}, "shares_of_the_lowest_empty_state_percent": {"O 2p": 50, "N 2p": 39, "La 5d": 4, "La 4f": 3, "the rest": 3}}, "ground_state": {"method": "r²SCAN", "program": "our DFT code", "energy_above_hull_meV_per_atom": 40, "magnetic_order": "none"}, "notes_on_the_results": {"notes": ["The remaining notes are on the crystal's structure and ground state.", "The crystal lies 40 meV per atom above another structure of this formula, one built by analogy with a form of YNO₄, in space group Pcca."]}, "run_times": {"this_property": ["Our DFT code, r²SCAN single point with density of states (12 atoms, 108 k-points, 1,176-point k-mesh for the density of states): 12 s on 16 vCPUs (AMD EPYC)."]}}